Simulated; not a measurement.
{"formula": "LaRh2As2", "space_group": "C2/m", "property": "orbital make-up of the electronic states", "method": {"name": "r²SCAN, with Löwdin's projections of the states", "program": "our DFT code", "known_error": "In our tests on 61 crystals, our DFT code and VASP agreed within 0.05 eV on a centre and 1 point on a share nine times in ten, but another choice of orbitals often changes a share by 10 to 60% of itself, and typically moves a centre by 0.1 eV, or by 0.3 for an early metal's d and 0.7 for a metal's p."}, "notes": ["Our DFT code projects the states on free atoms' orbitals, made orthogonal by Löwdin's method, and our own script averages over energy, so counts and shares are approximate.", "A shell's centre is the mean energy of the middle 80% of its filled states, over all its element's atoms, and its marks are the means around their 10% and 90% points. Its count includes its share of the bonds, so a formally empty shell has one too.", "Energies are from the Fermi level, and states are counted down to −12 eV, or −17 for La 5d, As 4s and As 4p. A shell may have gaps between its marks, so its centre is a mean and needn't be a level. Weight in a distant band can pull a mark far out, and the centre too.", "Densities of states are of both spins, and are converged to about 5%, except beside narrow peaks and in dips. Those at the Fermi level are averaged over about 0.1 eV, so beside a steep edge they take in its tail.", "The rest of the states lies in shells that aren't named, such as most elements' outer s, or in no orbital, as between the atoms. Most metals' empty p shells aren't projected on, so their neighbours' counts and shares take in part of that weight.", "The d shell of La is wide enough to take in part of the neighbours' states, so its weight in the filled states and at the Fermi level can be too high.", "The f shell of La is empty in the free atom, so its count is mixed in from other states, and its weight in the filled states and at the Fermi level depends much on the projection."], "caution": "The crystal's structure or ground state is in some doubt; see the notes after the results.", "structure": {"cell": {"a": 5.731, "b": 6.764, "c": 5.702, "beta": 118.66}, "sites": [["La", "2a", 0, 0, 0], ["Rh", "4h", 0, 0.2142, 0.5], ["As", "4i", 0.3907, 0, 0.7104]], "relaxed_in": "r²SCAN", "starting_structure": "a calculated one from the Alexandria database"}, "values": {"filled_shells": {"La 5d": {"electrons_per_atom": 2.0, "centre_eV": -2.95, "lower_mark_eV": null, "upper_mark_eV": -0.4}, "La 4f": {"electrons_per_atom": 0.2, "centre_eV": -2.04, "lower_mark_eV": -5.0, "upper_mark_eV": -0.3}, "Rh 4d": {"electrons_per_atom": 8.3, "centre_eV": -2.9, "lower_mark_eV": -5.2, "upper_mark_eV": -1.1}, "As 4s": {"electrons_per_atom": 1.6, "centre_eV": -11.88, "lower_mark_eV": -12.8, "upper_mark_eV": -6.8}, "As 4p": {"electrons_per_atom": 3.4, "centre_eV": -4.27, "lower_mark_eV": -6.0, "upper_mark_eV": -1.1}}, "states_at_the_fermi_level_per_eV_per_atom": 0.43, "mean_states_per_eV_per_atom_in_ranges_from_the_fermi_level": {"−1.5 to 0 eV": 0.65, "−0.3 to 0 eV": 0.46, "0 to 0.3 eV": 0.47, "0 to 1.5 eV": 0.53}, "shares_at_the_fermi_level_percent": {"Rh 4d": 37, "La 5d": 27, "As 4p": 22, "La 4f": 4, "As 4s": 3, "the rest": 7}, "states_at_the_fermi_level_per_eV_per_atom_of_its_element": {"La 5d": 0.58, "La 4f": 0.083, "Rh 4d": 0.4, "As 4s": 0.032, "As 4p": 0.24}}, "ground_state": {"method": "r²SCAN", "program": "our DFT code", "energy_above_hull_meV_per_atom": 60, "magnetic_order": "none"}, "notes_on_the_results": {"notes": ["Part of La 5d lies far down, among the s bands, which pull its lower mark down to −8.7 eV, so that isn't given as a value.", "Within 1.5 eV of the Fermi level the density of states, per eV and atom and averaged over about 0.1 eV, is highest (0.89) at −1.30 eV. Within 1.5 eV of the Fermi level it is lowest (0.43) at the Fermi level.", "The remaining notes are on the crystal's structure and ground state.", "The crystal lies 60 meV per atom above another structure of this formula, one from the Materials Project in space group P4/nmm."]}, "run_times": {"this_property": ["Our DFT code, r²SCAN single point with density of states (5 atoms, 567 k-points, 3,328-point k-mesh for the density of states): 22 s on 16 vCPUs (AMD EPYC)."]}}